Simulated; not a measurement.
{"material": "Gd₃Si₅ on AlSb(001)", "family": "semiconductors under one contact", "design": {"semiconductor": "AlSb", "face": "(001)", "contact": "Gd3Si5"}, "name": "Gd₃Si₅ on AlSb(001)", "semiconductor": "AlSb", "semiconductor_face": "(001)", "contact": "Gd3Si5", "contact_structure": "AlB₂ type with ordered vacancies", "contact_space_group": "P-62m", "spin": "none, so any magnetic order is left out", "terminating_element": null, "segregated_element": null, "method": "Periodic cells of alternating semiconductor and contact, each with two interfaces and its own orientation of the contact, which takes the strain. The learned potential PET-MAD chose each cell's endings and arrangement. Our DFT code then relaxed all but the semiconductor's middle in r²SCAN (PAW, 480 eV). A barrier joins r²SCAN's Fermi level to the bulk's HSE06 band edges through the electrostatic potential in that middle, with spin–orbit coupling in the valence edge. It and the interface energy are means of the cell's two interfaces. The interface energy is against the bulk semiconductor and the strained contact, whose strain energy is the learned potential's, at the chemical potentials given, which are in the middle of any range that is left free, and against the pure element for any added atoms. That with no reservoir has each cell at the potentials that favour it least, of those that the two crystals allow. A relaxation has settled once its forces are under 0.12 eV/Å and the next step promises under 0.03 eV, or once they are under 0.35 eV/Å and two steps have gained under 0.03 eV.", "check_against_measurements": {"summary": "The calculated electron barriers were compared with 84 published values, for cleanly laid metals and a few silicides on 16 semiconductors, and their difference between two semiconductors under one contact was 0.42 eV off (root mean square), or 0.38 eV without two partly finished cases. Diamond, SiC, GaN and ZnO were then set aside, as their barriers had been 0.6 to 1.2 eV off in separate checks of changing the contact, and on the other eleven it was 0.30 eV off, against 0.58 eV for predicting none, with barriers that were 0.16 eV too low on average, and nearly 0.4 eV on ZnS, ZnTe and CdTe. The difference between two contacts on one III–V crystal was worse than predicting none, and so was that between two nitrides or other such compounds on Si or Ge. On Ge, counting a later comparison, six of the seven contacts that were calculated under 0.35 eV measure 0.49 to 0.60. The ordered alloys, InAs, GaSb, AlSb, AlP, BP, BAs, BeTe, CdSe, the polar faces of CdS, compound contacts on any of these but Si and Ge, hole barriers, interface energies and the effect of changing the face are unchecked.", "properties": {"electron barrier": {"bar": "missed, with an error in a change of 0.42 eV, against a bar of 0.40 and 1.50 for predicting no change, once two partly finished cases are counted", "least_change_taken_as_resolved": "0.45 eV"}}, "failed": {"a barrier's change between two contacts on one III–V crystal": "an error in a change of 0.22 eV, against a bar of 0.40 and 0.17 for predicting no change", "a barrier's change between two nitrides or other such compounds on Si or Ge": "an error in a change of 0.36 eV, against a bar of 0.40 and 0.26 for predicting no change"}}, "known_limit": "Where our DFT code holds a lanthanide's 4f shell in the core, it uses pslibrary's PAW files with an added f projector. That projector was set by agreement with VASP, so a repeat in VASP isn't wholly independent.", "notes": ["the 4f electrons of Gd are held in the core, as for a trivalent atom", "every interface is clean and at 0 K; the search lets the outer 3 to 4 Å of each crystal mix, which for a reactive metal can take up most or all of the contact, as that may be only 11 Å thick", "the search is short and can miss the lowest arrangement, and the barriers have no image lowering or band bending", "the k-mesh is shifted to leave out the zone's centre, so states at a band's very edge aren't sampled; a negative barrier means that the Fermi level lies in the band, and its size is rough", "VASP supplied the band edges' small steps from the k-mesh to the true extrema, and the spin–orbit shift", "the learned potential was given Y in place of Gd"], "caution": "Some of these results are doubtful; see the notes after them.", "electron_barrier_eV": 0.67, "hole_barrier_eV": 0.9, "hse06_band_gap_eV": 1.57, "interface_energy_J_per_m2": 0.5, "interface_energy_with_no_reservoir_J_per_m2": 0.85, "values_are": "means over the cells", "cells_without_a_result": 0, "barrier_standard_error_eV": 0.14, "barrier_standard_error_is": "from the 0.14 eV by which such a contact's cells usually scatter", "chemical_potentials_against_the_elements_eV": {"Al": -0.27, "Sb": -0.27, "Gd": -0.98, "Si": -0.59}, "cells": [{"contact_face": "(10-10)", "contact_strains_percent": [4.5, -2.1], "area_angstrom2": 114.6, "formula": "Al47Gd39Sb48Si57", "electron_barrier_eV": 0.67, "hole_barrier_eV": 0.9, "interface_energy_J_per_m2": 0.5, "rough_electron_barriers_at_the_semiconductors_upper_and_lower_faces_from_the_field_in_its_middle_eV": [0.6, 0.74], "k_mesh": [4, 2, 1], "largest_force_eV_per_angstrom": 0.08, "relaxation_settled": true, "thickest_mixed_layer_angstrom": 2.3, "contact_atoms": 96, "contact_atoms_over_3.6_angstrom_from_the_semiconductors": 72, "structure_from_the_learned_potential": {"lattice_angstrom": [[8.74, 0.0, 0.0], [0.0, 13.11, 0.0], [0.112, -3.489, 42.007]], "species": ["Si", "Si", "Si", "Si", "Gd", "Si", "Si", "Si", "Gd", "Gd", "Gd", "Si", "Si", "Si", "Si", "Si", "Gd", "Gd", "Si", "Si", "Si", "Gd", "Gd", "Al", "Al", "Al", "Al", "Al", "Gd", "Sb", "Sb", "Sb", "Sb", "Sb", "Sb", "Al", "Al", "Al", "Al", "Al", "Al", "Sb", "Sb", "Sb", "Sb", "Sb", "Sb", "Al", "Al", "Al", "Al", "Al", "Al", "Sb", "Sb", "Sb", "Sb", "Sb", "Sb", "Al", "Al", "Al", "Al", "Al", "Al", "Sb", "Sb", "Sb", "Sb", "Sb", "Sb", "Al", "Al", "Al", "Al", "Al", "Al", "Sb", "Sb", "Sb", "Sb", "Sb", "Sb", "Al", "Al", "Al", "Al", "Al", "Al", "Sb", "Sb", "Sb", "Sb", "Sb", "Sb", "Al", "Al", "Al", "Al", "Al", "Al", "Sb", "Sb", "Sb", "Sb", "Sb", "Sb", "Al", "Al", "Al", "Al", "Al", "Al", "Sb", "Sb", "Sb", "Sb", "Sb", "Sb", "Gd", "Gd", "Si", "Gd", "Gd", "Gd", "Gd", "Si", "Si", "Si", "Si", "Si", "Si", "Si", "Si", "Si", "Gd", "Gd", "Gd", "Gd", "Gd", "Gd", "Gd", "Gd", "Si", "Si", "Si", "Si", "Si", "Si", "Si", "Si", "Gd", "Gd", "Gd", "Gd", "Si", "Si", "Si", "Si", "Si", "Si", "Si", "Si", "Si", "Si", "Si", "Si", "Gd", "Gd", "Gd", "Gd", "Gd", "Gd", "Gd", "Gd", "Si", "Si", "Si", "Si", "Si", "Si", "Si", "Si", "Gd", "Gd", "Gd", "Gd", "Si", "Si", "Si", "Si"], "cartesian_positions_angstrom": [[8.685, 7.986, -15.552], [4.299, 7.953, -15.5], [4.32, 1.372, -15.341], [8.675, 1.378, -15.445], [6.499, 3.422, -15.106], [8.665, 5.614, -15.06], [4.31, 12.083, -14.976], [8.673, 12.095, -14.984], [6.489, 9.874, -14.91], [2.127, 9.893, -14.913], [2.119, 3.423, -14.903], [4.31, 5.586, -14.945], [8.658, 8.626, -13.235], [4.336, 8.622, -13.195], [4.282, 2.126, -13.043], [8.673, 2.184, -13.193], [2.116, 0.168, -13.253], [6.487, 0.21, -13.252], [8.683, 10.986, -12.846], [4.335, 10.984, -12.826], [8.726, 4.559, -12.938], [2.106, 6.726, -13.003], [6.507, 6.591, -12.877], [4.166, 4.558, -12.647], [6.464, 3.25, -12.2], [2.127, 10.836, -11.433], [6.538, 10.874, -11.404], [0.054, 6.483, -10.71], [0.102, 2.227, -10.387], [2.222, 4.504, -10.249], [2.191, 8.536, -10.192], [6.516, 8.55, -10.185], [2.224, 0.041, -10.067], [6.555, 0.09, -10.048], [6.599, 4.625, -9.954], [8.726, 8.73, -8.63], [4.358, 8.708, -8.567], [0.022, 12.912, -8.481], [4.383, 0.02, -8.488], [4.292, 4.435, -8.502], [0.158, 4.54, -8.41], [4.366, 2.22, -6.979], [4.368, 6.586, -6.945], [4.371, 10.907, -6.997], [0.015, 2.157, -7.01], [-0.002, 6.664, -6.91], [0.001, 10.811, -6.934], [6.555, 10.925, -5.408], [6.555, 2.185, -5.408], [6.555, 6.555, -5.408], [2.185, 10.925, -5.408], [2.185, 2.185, -5.408], [2.185, 6.555, -5.408], [6.555, 0.0, -3.863], [6.555, 4.37, -3.863], [6.555, 8.74, -3.863], [2.185, 0.0, -3.863], [2.185, 4.37, -3.863], [2.185, 8.74, -3.863], [0.0, 8.74, -2.318], [0.0, 13.11, -2.318], [0.0, 4.37, -2.318], [4.37, 8.74, -2.318], [4.37, 13.11, -2.318], [4.37, 4.37, -2.318], [0.0, 10.925, -0.772], [0.0, 2.185, -0.772], [0.0, 6.555, -0.772], [4.37, 10.925, -0.772], [4.37, 2.185, -0.772], [4.37, 6.555, -0.772], [2.185, 6.555, 0.772], [2.185, 10.925, 0.772], [2.185, 2.185, 0.772], [6.555, 6.555, 0.772], [6.555, 10.925, 0.772], [6.555, 2.185, 0.772], [2.185, 8.74, 2.318], [2.185, 0.0, 2.318], [2.185, 4.37, 2.318], [6.555, 8.74, 2.318], [6.555, 0.0, 2.318], [6.555, 4.37, 2.318], [4.37, 4.37, 3.863], [4.37, 8.74, 3.863], [4.37, 13.11, 3.863], [0.0, 4.37, 3.863], [0.0, 8.74, 3.863], [0.0, 13.11, 3.863], [4.37, 6.555, 5.408], [4.37, 10.925, 5.408], [4.37, 2.185, 5.408], [0.0, 6.555, 5.408], [0.0, 10.925, 5.408], [0.0, 2.185, 5.408], [6.553, 2.315, 6.949], [6.549, 6.55, 6.931], [6.553, 10.817, 6.93], [2.185, 2.274, 6.943], [2.189, 6.551, 6.93], [2.186, 10.825, 6.935], [6.554, 13.11, 8.386], [6.546, 8.688, 8.522], [2.193, 8.695, 8.521], [2.196, 13.097, 8.428], [2.2, 4.407, 8.529], [6.533, 4.439, 8.574], [8.723, 13.098, 9.892], [4.402, 13.074, 9.918], [8.736, 8.635, 10.04], [0.016, 4.567, 10.054], [4.37, 8.626, 10.071], [4.344, 4.468, 10.131], [8.749, 2.272, 11.529], [8.742, 10.831, 11.623], [4.403, 10.841, 11.649], [4.392, 2.178, 11.65], [4.227, 6.582, 11.827], [0.168, 6.619, 11.812], [2.155, 13.043, 11.993], [6.606, 13.054, 12.104], [6.573, 6.358, 12.972], [6.622, 9.392, 13.65], [2.202, 9.613, 13.696], [6.62, 3.311, 13.736], [2.178, 3.057, 13.8], [0.052, 0.361, 13.942], [4.425, 10.976, 15.263], [0.047, 10.961, 15.284], [0.074, 4.403, 15.356], [4.373, 4.312, 15.395], [4.422, 1.896, 15.442], [4.39, 8.562, 15.475], [0.073, 8.511, 15.505], [8.777, 2.027, 15.656], [2.247, 6.453, 15.674], [6.59, 6.464, 15.812], [2.226, 13.025, 15.807], [6.628, 13.044, 15.825], [6.614, 9.732, 17.379], [6.582, 3.188, 17.436], [2.227, 9.729, 17.395], [2.25, 3.176, 17.45], [0.05, 11.884, 17.537], [0.068, 5.336, 17.543], [4.422, 11.858, 17.517], [4.395, 5.343, 17.545], [0.052, 1.168, 17.923], [0.064, 7.72, 17.819], [4.427, 1.136, 17.8], [4.411, 7.734, 17.815], [6.595, 12.862, 19.417], [6.604, 6.335, 19.403], [2.246, 12.861, 19.414], [2.232, 6.345, 19.396], [0.051, 10.344, 19.402], [0.052, 3.794, 19.406], [4.426, 10.351, 19.404], [4.419, 3.799, 19.413], [0.052, 1.162, 20.94], [0.051, 7.725, 20.951], [4.421, 1.176, 20.923], [4.421, 7.726, 20.944], [0.049, 11.875, 21.294], [0.049, 5.334, 21.281], [4.42, 11.878, 21.3], [4.416, 5.332, 21.282], [6.606, 3.202, 21.381], [6.605, 9.746, 21.399], [2.23, 3.201, 21.382], [2.234, 9.748, 21.398], [6.604, 13.03, 23.105], [6.604, 6.466, 23.103], [2.237, 13.022, 23.102], [2.235, 6.468, 23.105], [0.049, 2.052, 23.182], [0.05, 8.59, 23.218], [4.417, 2.058, 23.173], [4.418, 8.599, 23.211], [0.057, 4.445, 23.528], [0.057, 10.984, 23.548], [4.421, 4.449, 23.531], [4.425, 11.0, 23.567], [6.59, 3.052, 25.072], [6.597, 9.567, 25.099], [2.247, 3.035, 25.073], [2.246, 9.576, 25.104], [0.081, 0.575, 25.085], [0.053, 7.073, 25.12], [4.395, 0.626, 25.103], [4.424, 7.085, 25.118]]}, "structure_relaxed_in_r2scan": {"lattice_angstrom": [[8.74, 0.0, 0.0], [0.0, 13.11, 0.0], [0.122, -3.503, 42.085]], "species": ["Si", "Si", "Si", "Si", "Gd", "Si", "Si", "Si", "Gd", "Gd", "Gd", "Si", "Si", "Si", "Si", "Si", "Gd", "Gd", "Si", "Si", "Si", "Gd", "Gd", "Al", "Al", "Al", "Al", "Al", "Gd", "Sb", "Sb", "Sb", "Sb", "Sb", "Sb", "Al", "Al", "Al", "Al", "Al", "Al", "Sb", "Sb", "Sb", "Sb", "Sb", "Sb", "Al", "Al", "Al", "Al", "Al", "Al", "Sb", "Sb", "Sb", "Sb", "Sb", "Sb", "Al", "Al", "Al", "Al", "Al", "Al", "Sb", "Sb", "Sb", "Sb", "Sb", "Sb", "Al", "Al", "Al", "Al", "Al", "Al", "Sb", "Sb", "Sb", "Sb", "Sb", "Sb", "Al", "Al", "Al", "Al", "Al", "Al", "Sb", "Sb", "Sb", "Sb", "Sb", "Sb", "Al", "Al", "Al", "Al", "Al", "Al", "Sb", "Sb", "Sb", "Sb", "Sb", "Sb", "Al", "Al", "Al", "Al", "Al", "Al", "Sb", "Sb", "Sb", "Sb", "Sb", "Sb", "Gd", "Gd", "Si", "Gd", "Gd", "Gd", "Gd", "Si", "Si", "Si", "Si", "Si", "Si", "Si", "Si", "Si", "Gd", "Gd", "Gd", "Gd", "Gd", "Gd", "Gd", "Gd", "Si", "Si", "Si", "Si", "Si", "Si", "Si", "Si", "Gd", "Gd", "Gd", "Gd", "Si", "Si", "Si", "Si", "Si", "Si", "Si", "Si", "Si", "Si", "Si", "Si", "Gd", "Gd", "Gd", "Gd", "Gd", "Gd", "Gd", "Gd", "Si", "Si", "Si", "Si", "Si", "Si", "Si", "Si", "Gd", "Gd", "Gd", "Gd", "Si", "Si", "Si", "Si"], "cartesian_positions_angstrom": [[8.682, 8.049, -15.615], [4.294, 8.0, -15.562], [4.32, 1.397, -15.379], [8.645, 1.412, -15.472], [6.483, 3.459, -15.12], [8.638, 5.675, -15.101], [4.305, 12.125, -15.017], [8.669, 12.144, -15.01], [6.478, 9.935, -14.951], [2.126, 9.94, -14.949], [2.116, 3.437, -14.943], [4.295, 5.639, -14.993], [8.639, 8.654, -13.288], [4.324, 8.618, -13.247], [4.286, 2.152, -13.088], [8.653, 2.182, -13.212], [2.123, 0.155, -13.276], [6.466, 0.198, -13.262], [8.681, 11.017, -12.88], [4.33, 10.986, -12.886], [8.727, 4.551, -13.016], [2.052, 6.736, -12.942], [6.517, 6.626, -12.864], [4.152, 4.573, -12.741], [6.457, 3.263, -12.196], [2.134, 10.812, -11.461], [6.531, 10.854, -11.429], [0.052, 6.365, -10.644], [0.107, 2.202, -10.398], [2.261, 4.421, -10.226], [2.207, 8.534, -10.17], [6.507, 8.547, -10.176], [2.211, 0.002, -10.042], [6.57, 0.054, -10.018], [6.621, 4.553, -9.905], [8.726, 8.715, -8.648], [4.363, 8.756, -8.569], [0.023, 12.884, -8.446], [4.384, 0.02, -8.484], [4.292, 4.453, -8.473], [0.199, 4.486, -8.363], [4.366, 2.225, -6.96], [4.37, 6.618, -6.938], [4.37, 10.926, -6.965], [0.015, 2.113, -6.97], [-0.002, 6.65, -6.91], [-0.0, 10.784, -6.913], [6.555, 10.925, -5.408], [6.555, 2.185, -5.408], [6.555, 6.555, -5.408], [2.185, 10.925, -5.408], [2.185, 2.185, -5.408], [2.185, 6.555, -5.408], [6.555, 0.0, -3.863], [6.555, 4.37, -3.863], [6.555, 8.74, -3.863], [2.185, 0.0, -3.863], [2.185, 4.37, -3.863], [2.185, 8.74, -3.863], [0.0, 8.74, -2.318], [0.0, 13.11, -2.318], [0.0, 4.37, -2.318], [4.37, 8.74, -2.318], [4.37, 13.11, -2.318], [4.37, 4.37, -2.318], [0.0, 10.925, -0.772], [0.0, 2.185, -0.772], [0.0, 6.555, -0.772], [4.37, 10.925, -0.772], [4.37, 2.185, -0.772], [4.37, 6.555, -0.772], [2.185, 6.555, 0.772], [2.185, 10.925, 0.772], [2.185, 2.185, 0.772], [6.555, 6.555, 0.772], [6.555, 10.925, 0.772], [6.555, 2.185, 0.772], [2.185, 8.74, 2.318], [2.185, 0.0, 2.318], [2.185, 4.37, 2.318], [6.555, 8.74, 2.318], [6.555, 0.0, 2.318], [6.555, 4.37, 2.318], [4.37, 4.37, 3.863], [4.37, 8.74, 3.863], [4.37, 13.11, 3.863], [0.0, 4.37, 3.863], [0.0, 8.74, 3.863], [0.0, 13.11, 3.863], [4.37, 6.555, 5.408], [4.37, 10.925, 5.408], [4.37, 2.185, 5.408], [0.0, 6.555, 5.408], [0.0, 10.925, 5.408], [0.0, 2.185, 5.408], [6.554, 2.287, 6.948], [6.552, 6.546, 6.944], [6.553, 10.828, 6.938], [2.185, 2.258, 6.945], [2.188, 6.547, 6.944], [2.185, 10.841, 6.945], [6.529, 13.106, 8.375], [6.541, 8.69, 8.517], [2.187, 8.7, 8.512], [2.188, 13.104, 8.416], [2.198, 4.394, 8.513], [6.537, 4.417, 8.547], [8.704, 13.061, 9.851], [4.386, 13.076, 9.932], [8.733, 8.618, 10.048], [0.01, 4.525, 10.054], [4.362, 8.618, 10.08], [4.353, 4.458, 10.12], [8.73, 2.218, 11.546], [8.732, 10.835, 11.597], [4.394, 10.847, 11.609], [4.394, 2.178, 11.601], [4.2, 6.56, 11.823], [0.168, 6.575, 11.807], [2.126, 13.044, 12.007], [6.605, 13.035, 12.165], [6.56, 6.37, 12.955], [6.609, 9.367, 13.643], [2.218, 9.686, 13.729], [6.608, 3.32, 13.728], [2.2, 3.029, 13.798], [0.072, 0.286, 13.93], [4.439, 10.938, 15.354], [0.04, 10.925, 15.346], [0.063, 4.384, 15.396], [4.389, 4.287, 15.431], [4.433, 1.888, 15.42], [4.398, 8.54, 15.466], [0.062, 8.5, 15.496], [8.788, 2.009, 15.642], [2.234, 6.466, 15.684], [6.601, 6.474, 15.816], [2.234, 13.022, 15.829], [6.641, 13.044, 15.866], [6.62, 9.736, 17.38], [6.601, 3.211, 17.422], [2.228, 9.745, 17.403], [2.239, 3.194, 17.436], [0.057, 11.896, 17.55], [0.079, 5.346, 17.548], [4.429, 11.87, 17.549], [4.39, 5.359, 17.542], [0.05, 1.173, 17.923], [0.072, 7.705, 17.804], [4.428, 1.135, 17.777], [4.4, 7.732, 17.807], [6.6, 12.842, 19.428], [6.603, 6.304, 19.41], [2.245, 12.846, 19.426], [2.235, 6.309, 19.42], [0.049, 10.404, 19.425], [0.057, 3.853, 19.416], [4.422, 10.386, 19.429], [4.411, 3.881, 19.426], [0.052, 1.15, 20.972], [0.052, 7.709, 20.998], [4.416, 1.158, 20.96], [4.419, 7.711, 20.998], [0.05, 11.882, 21.326], [0.05, 5.324, 21.312], [4.421, 11.879, 21.323], [4.419, 5.331, 21.321], [6.607, 3.22, 21.406], [6.605, 9.766, 21.448], [2.23, 3.218, 21.416], [2.236, 9.765, 21.448], [6.601, 13.052, 23.102], [6.607, 6.487, 23.112], [2.243, 13.045, 23.108], [2.232, 6.488, 23.118], [0.054, 2.057, 23.206], [0.055, 8.603, 23.239], [4.418, 2.068, 23.19], [4.419, 8.612, 23.236], [0.05, 4.437, 23.54], [0.054, 10.988, 23.565], [4.418, 4.451, 23.552], [4.422, 10.991, 23.566], [6.591, 3.043, 25.076], [6.603, 9.558, 25.134], [2.247, 3.018, 25.106], [2.241, 9.571, 25.146], [0.073, 0.614, 25.122], [0.051, 7.12, 25.16], [4.396, 0.685, 25.138], [4.42, 7.114, 25.144]]}}], "notes_on_the_results": {"notes": ["in its cell the two crystals have mixed, so the interface isn't abrupt: the barrier there is that of the mixed layer found, and not of the contact's own crystal and face, and the interface energy includes the heat of that reaction, as far as this thin cell and short search let it go", "the search could add or remove atoms at the chemical potentials given, as if from a reservoir, and the interface energy includes what that gained; had the two crystals been their only source, with pure elements left over, the same cells would give 0.85 J/m², or less if those elements reacted in turn"]}, "run_times": ["structure search with the learned potential PET-MAD (191 atoms): 1,317 s on 16 vCPUs (AMD EPYC).", "r²SCAN relaxation in our DFT code (191 atoms): 1,543 s on 16 vCPUs (AMD EPYC).", "r²SCAN single point in our DFT code (191 atoms): 574 s on 60 vCPUs (Intel Xeon)."]}